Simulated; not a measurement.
{"formula": "K3VCl6", "space_group": "P2_1/c", "property": "electric field gradients and quadrupole couplings", "method": {"name": "r²SCAN+U+rVV10 (U = 1 eV on V)", "program": "dft", "known_error": "In our tests on 74 crystals, none a known magnet or with a U, 83 quadrupole couplings lay typically 10% from the measured ones, but small ones can be far off, and in four salts with nearly degenerate d orbitals Fe's Mössbauer splittings were mostly 1.6 to 3 times too large."}, "notes": ["The gradients are for atoms at rest. Vzz is the tensor's principal value of largest size. A coupling is the size of eQVzz/h, for the isotope's tabulated quadrupole moment Q (Stone, IAEA, INDC(NDS)-0833, 2021). A site's number counts its element's sites in the structure's order.", "The gradients are those of the magnetic state, whose order, uneven filling of the orbitals or slight distortion can give a site a gradient or an asymmetry that the structure's symmetry forbids. Where it makes a site's atoms differ, the largest is given. An NQR line leaves out the hyperfine field of that order, which would split it.", "The remaining notes are on the crystal's structure and ground state.", "In our tests on five chlorides and bromides, the gap in r²SCAN with a U was up to 1.5 eV too narrow.", "r²SCAN+U+rVV10 can choose the wrong magnetic order, or give one to a crystal that really has none."], "caution": "The crystal's structure or ground state is in some doubt; see the notes after the results.", "values": {"sites": {"K1": {"Vzz_1e21_V_per_m2": 0.53, "asymmetry": 0.52, "isotope": "39K", "quadrupole_coupling_size_MHz": 0.772, "highest_NQR_line_MHz": 0.403}, "K2": {"Vzz_1e21_V_per_m2": -0.97, "asymmetry": 0.72, "isotope": "39K", "quadrupole_coupling_size_MHz": 1.41, "highest_NQR_line_MHz": 0.763}, "V": {"Vzz_1e21_V_per_m2": 7.46, "asymmetry": 0.17, "isotope": "51V", "quadrupole_coupling_size_MHz": 9.38, "highest_NQR_line_MHz": 2.0}, "Cl1": {"Vzz_1e21_V_per_m2": 9.12, "asymmetry": 0.22, "Vzz_axis": "towards a neighbouring V", "isotope": "35Cl", "quadrupole_coupling_size_MHz": 18.0, "highest_NQR_line_MHz": 9.08}, "Cl2": {"Vzz_1e21_V_per_m2": 8.85, "asymmetry": 0.13, "Vzz_axis": "towards a neighbouring V", "isotope": "35Cl", "quadrupole_coupling_size_MHz": 17.5, "highest_NQR_line_MHz": 8.77}, "Cl3": {"Vzz_1e21_V_per_m2": 9.34, "asymmetry": 0.09, "Vzz_axis": "towards a neighbouring V", "isotope": "35Cl", "quadrupole_coupling_size_MHz": 18.4, "highest_NQR_line_MHz": 9.24}}}, "structure": {"cell": {"a": 7.067, "b": 7.579, "c": 12.497, "beta": 125.11}, "sites": [["K", "2a", 0, 0, 0], ["K", "4e", 0.2811, 0.0793, 0.7514], ["V", "2d", 0.5, 0, 0.5], ["Cl", "4e", 0.1691, 0.0361, 0.2799], ["Cl", "4e", 0.2708, 0.6661, 0.0502], ["Cl", "4e", 0.4013, 0.2303, 0.0592]], "relaxed_in": "r²SCAN+U+rVV10 (U = 1 eV on V)", "starting_structure": "a calculated one from the Alexandria database"}, "ground_state": {"method": "r²SCAN+U+rVV10", "program": "dft", "energy_above_hull_meV_per_atom": 23, "magnetic_order": "ferromagnetic", "kind_of_order_is_decided_in_this_method": false}, "notes_on_the_results": {"notes": ["By Löwdin's projections, Cl1's p orbital along the axis of Vzz holds 1.77 electrons, and the two across it 1.93 each on average; Cl2's p orbital along the axis of Vzz holds 1.77 electrons, and the two across it 1.93 each on average; Cl3's p orbital along the axis of Vzz holds 1.77 electrons, and the two across it 1.94 each on average. These counts move charge from anions to cations, so they compare only between sites with like neighbours, and to about 0.03 electron. In our tests an imbalance of under 0.2 electron followed the gradient poorly.", "The remaining notes are on the crystal's structure and ground state.", "The crystal lies 23 meV per atom above another structure of this formula, one built by analogy with a form of K₃RhCl₆, in space group P2_1/c too but with its atoms arranged differently.", "The magnetic order is undecided, since the lowest states are too close to rank with confidence. The spins lie 7.1 Å or more apart and hardly couple, so they would be paramagnetic at all but the lowest temperatures.", "The gap depends on the order: in r²SCAN+U+rVV10 and on the same k-points, another state, with opposed spins and no net moment, has a gap that is 0.06 eV wider.", "The electrons with a U may settle in several states, and this is the lowest that a search found in this cell."]}, "run_times": {"this_property": ["r²SCAN+U+rVV10 single point with electric field gradients (20 atoms, 72 k-points, spin-polarised): 57 s on 16 vCPUs (Intel Xeon).", "r²SCAN+U+rVV10 single point (20 atoms, 72 k-points, spin-polarised): 37 s on 16 vCPUs (AMD EPYC).", "Together these used 25 vCPU-minutes."]}}